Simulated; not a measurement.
{"formula": "Sc5Si3", "space_group": "P6_3/mcm", "property": "cell", "units": {"volume": "Å³ per atom", "a": "Å", "c": "Å"}, "notes": ["A calculated cell leaves out zero-point and thermal expansion, unless its method names them.", "The starting structure is a calculated one from the Materials Project, with 16 atoms in the primitive cell.", "A method without structure_from relaxed the crystal itself. Its time sums all of its runs on this crystal, with any search of magnetic orders. A method with structure_from starts from that ground state, whose runs its time leaves out, and so does one with relaxed_again_from, which then relaxes the crystal by its own method. Runs on elements and free atoms, which many crystals share, are mostly left out too. Machines differ, so like runs' times can differ severalfold. K-points are counted before symmetry."], "calculated": {"learned potentials": [{"method": "MACE-MPA-0 (a learned potential that was trained on PBE), at its own relaxed structure and not DFT's", "program": "UPET 0.3.1; MACE 0.3.16; ASE 3.30", "calculation": "a look by learned potentials", "values": {"volume": 19.77}, "vCPU_hours": 0.2, "longest_run": "The learned potentials MACE-MPA-0, PET-MAD, PET-OMat and PET-OMATPES, relaxation in each (36 atoms): 32 s on 4 vCPUs (AMD EPYC)", "time_is_shared_with": ["PET-MAD", "PET-OMATPES", "PET-OMat"]}, {"method": "PET-MAD (a learned potential that was trained on r²SCAN), at its own relaxed structure and not DFT's", "program": "UPET 0.3.1; MACE 0.3.16; ASE 3.30", "calculation": "a look by learned potentials", "values": {"volume": 19.65}, "vCPU_hours": 0.2, "longest_run": "The learned potentials MACE-MPA-0, PET-MAD, PET-OMat and PET-OMATPES, relaxation in each (36 atoms): 32 s on 4 vCPUs (AMD EPYC)", "time_is_shared_with": ["PET-OMATPES", "PET-OMat", "MACE-MPA-0"]}, {"method": "PET-OMat (a learned potential that was trained on PBE), at its own relaxed structure and not DFT's", "program": "UPET 0.3.1; MACE 0.3.16; ASE 3.30", "calculation": "a look by learned potentials", "values": {"volume": 19.65}, "vCPU_hours": 0.2, "longest_run": "The learned potentials MACE-MPA-0, PET-MAD, PET-OMat and PET-OMATPES, relaxation in each (36 atoms): 32 s on 4 vCPUs (AMD EPYC)", "time_is_shared_with": ["PET-MAD", "PET-OMATPES", "MACE-MPA-0"]}, {"method": "PET-OMATPES (a learned potential that was trained on r²SCAN), at its own relaxed structure and not DFT's", "program": "UPET 0.3.1; MACE 0.3.16; ASE 3.30", "calculation": "a look by learned potentials", "values": {"volume": 19.71}, "vCPU_hours": 0.2, "longest_run": "The learned potentials MACE-MPA-0, PET-MAD, PET-OMat and PET-OMATPES, relaxation in each (36 atoms): 32 s on 4 vCPUs (AMD EPYC)", "time_is_shared_with": ["PET-MAD", "PET-OMat", "MACE-MPA-0"]}], "the local density approximation": [{"method": "LDA", "program": "our DFT code", "values": {"volume": 18.51, "a": 7.754, "c": 5.689}, "vCPU_hours": 0.21, "longest_run": "Our DFT code, LDA single point (16 atoms, 441 k-points): 23 s on 4 vCPUs (Intel Xeon)"}], "GGAs": [{"method": "AM05", "program": "VASP 6.6.1", "values": {"volume": 19.05, "a": 7.828, "c": 5.742}}, {"method": "BLYP", "program": "our DFT code", "values": {"volume": 20.34, "a": 7.955, "c": 5.939}, "vCPU_hours": 0.59, "longest_run": "Our DFT code, BLYP single point (16 atoms, 150 k-points, spin-polarised, light settings): 36 s on 16 vCPUs (Intel Xeon)"}, {"method": "PBE", "program": "VASP 6.6.1", "values": {"volume": 19.67, "a": 7.896, "c": 5.829}}, {"method": "PBE", "program": "our DFT code", "values": {"volume": 19.67, "a": 7.896, "c": 5.829}, "vCPU_hours": 0.64, "longest_run": "Our DFT code, PBE single point (32 atoms, 108 k-points, spin-polarised, light settings): 49 s on 16 vCPUs (Intel Xeon)"}, {"method": "PBEsol", "program": "our DFT code", "values": {"volume": 19.06, "a": 7.826, "c": 5.751}, "vCPU_hours": 0.36, "longest_run": "Our DFT code, PBEsol single point (16 atoms, 150 k-points, spin-polarised, light settings): 27 s on 4 vCPUs (AMD EPYC)"}, {"method": "PBEsol", "program": "VASP 6.6.1", "values": {"volume": 19.06, "a": 7.826, "c": 5.751}}, {"method": "revPBE", "program": "our DFT code", "values": {"volume": 20.04, "a": 7.94, "c": 5.873}, "vCPU_hours": 0.62, "longest_run": "Our DFT code, revPBE single point (32 atoms, 108 k-points, spin-polarised, light settings): 44 s on 16 vCPUs (Intel Xeon)"}, {"method": "RPBE", "program": "our DFT code", "values": {"volume": 20.18, "a": 7.956, "c": 5.889}, "vCPU_hours": 0.55, "longest_run": "Our DFT code, RPBE single point (16 atoms, 150 k-points, spin-polarised, light settings): 33 s on 16 vCPUs (Intel Xeon)"}], "GGAs with dispersion forces": [{"method": "BEEF-vdW", "program": "VASP 6.6.1", "values": {"volume": 19.5, "a": 7.879, "c": 5.802}}, {"method": "optB86b-vdW", "program": "VASP 6.6.1", "values": {"volume": 19.33, "a": 7.858, "c": 5.783}}, {"method": "optB88-vdW", "program": "VASP 6.6.1", "values": {"volume": 19.52, "a": 7.875, "c": 5.816}}, {"method": "PBE+D3", "program": "our DFT code", "values": {"volume": 18.88, "a": 7.807, "c": 5.725}, "vCPU_hours": 0.46, "longest_run": "Our DFT code, PBE+D3 single point (16 atoms, 150 k-points, spin-polarised, light settings): 49 s on 4 vCPUs (Intel Xeon)"}, {"method": "rev-vdW-DF2", "program": "VASP 6.6.1", "values": {"volume": 19.34, "a": 7.857, "c": 5.787}}, {"method": "revPBE+D3", "program": "our DFT code", "values": {"volume": 18.55, "a": 7.769, "c": 5.677}, "vCPU_hours": 0.64, "longest_run": "Our DFT code, revPBE+D3 single point (16 atoms, 150 k-points, spin-polarised, light settings): 36 s on 16 vCPUs (Intel Xeon)"}, {"method": "rVV10", "program": "VASP 6.6.1", "values": {"volume": 19.68, "a": 7.898, "c": 5.827}}, {"method": "vdW-DF-cx", "program": "VASP 6.6.1", "values": {"volume": 19.18, "a": 7.842, "c": 5.762}}, {"method": "vdW-DF2", "program": "VASP 6.6.1", "values": {"volume": 20.41, "a": 7.972, "c": 5.932}}, {"method": "vdW-DF3-opt2", "program": "VASP 6.6.1", "values": {"volume": 19.26, "a": 7.85, "c": 5.776}}], "meta-GGAs": [{"method": "LAK", "program": "VASP 6.6.1", "values": {"volume": 19.83, "a": 7.917, "c": 5.844}}, {"method": "MS2", "program": "VASP 6.6.1", "values": {"volume": 19.5, "a": 7.875, "c": 5.81}}, {"method": "revTPSS", "program": "VASP 6.6.1", "values": {"volume": 19.3, "a": 7.859, "c": 5.773}}, {"method": "r²SCAN", "program": "our DFT code", "values": {"volume": 19.65, "a": 7.889, "c": 5.833}, "vCPU_hours": 0.69, "longest_run": "Our DFT code, r²SCAN single point (32 atoms, 108 k-points, spin-polarised, light settings): 37 s on 16 vCPUs (AMD EPYC)"}, {"method": "r²SCAN", "program": "VASP 6.6.1", "values": {"volume": 19.64, "a": 7.886, "c": 5.835}}, {"method": "r²SCAN", "program": "ABINIT 10.8.3", "values": {"volume": 19.68, "a": 7.89, "c": 5.839}}, {"method": "r²SCAN+D3", "program": "our DFT code", "values": {"volume": 19.29, "a": 7.848, "c": 5.786}, "vCPU_hours": 1.2, "longest_run": "Our DFT code, r²SCAN+D3 single point (32 atoms, 108 k-points, spin-polarised, light settings): 64 s on 16 vCPUs (Intel Xeon)"}, {"method": "r²SCAN+D4", "program": "our DFT code", "values": {"volume": 19.45, "a": 7.867, "c": 5.808}, "vCPU_hours": 0.99, "longest_run": "Our DFT code, r²SCAN+D4 single point (16 atoms, 150 k-points, spin-polarised, light settings): 43 s on 16 vCPUs (Intel Xeon)"}, {"method": "r²SCAN+rVV10", "program": "our DFT code", "values": {"volume": 19.51, "a": 7.874, "c": 5.813}, "vCPU_hours": 1.2, "longest_run": "Our DFT code, r²SCAN+rVV10 single point (32 atoms, 108 k-points, spin-polarised, light settings): 85 s on 16 vCPUs (Intel Xeon)"}, {"method": "SCAN", "program": "VASP 6.6.1", "values": {"volume": 19.52, "a": 7.873, "c": 5.818}}], "hybrid functionals": [{"method": "B3LYP", "program": "our DFT code", "values": {"volume": 19.96, "a": 7.907, "c": 5.898}, "vCPU_hours": 2.4, "longest_run": "Our DFT code, B3LYP relaxation (16 atoms, 80 k-points, 6 steps): 6.4 min on 16 vCPUs (Intel Xeon)"}, {"method": "HSE06", "program": "our DFT code", "values": {"volume": 19.54, "a": 7.872, "c": 5.826}, "vCPU_hours": 2.5, "longest_run": "Our DFT code, HSE06 relaxation (16 atoms, 80 k-points, 4 steps): 6.8 min on 16 vCPUs (Intel Xeon)"}, {"method": "HSE06", "program": "VASP 6.6.1", "values": {"volume": 19.49, "a": 7.862, "c": 5.827}}, {"method": "HSE06+D3", "program": "our DFT code", "values": {"volume": 18.56, "a": 7.758, "c": 5.697}, "vCPU_hours": 2.8, "longest_run": "Our DFT code, HSE06+D3 relaxation (16 atoms, 80 k-points, 5 steps): 6.1 min on 16 vCPUs (Intel Xeon)"}, {"method": "HSEsol", "program": "our DFT code", "values": {"volume": 19.1, "a": 7.819, "c": 5.772}, "vCPU_hours": 2.5, "longest_run": "Our DFT code, HSEsol relaxation (16 atoms, 80 k-points, 5 steps): 7.0 min on 16 vCPUs (AMD EPYC)"}, {"method": "PBE0", "program": "our DFT code", "values": {"volume": 19.47, "a": 7.865, "c": 5.815}, "vCPU_hours": 2.3, "longest_run": "Our DFT code, PBE0 relaxation (16 atoms, 80 k-points, 5 steps): 6.2 min on 16 vCPUs (AMD EPYC)"}, {"method": "r²SCAN0", "program": "our DFT code", "values": {"volume": 19.5, "a": 7.867, "c": 5.821}, "vCPU_hours": 2.5, "longest_run": "Our DFT code, r²SCAN0 relaxation (16 atoms, 80 k-points, 5 steps): 6.7 min on 16 vCPUs (Intel Xeon)"}, {"method": "r²SCANh", "program": "our DFT code", "values": {"volume": 19.58, "a": 7.88, "c": 5.827}, "vCPU_hours": 2.3, "longest_run": "Our DFT code, r²SCANh relaxation (16 atoms, 80 k-points, 4 steps): 6.0 min on 16 vCPUs (AMD EPYC)"}]}, "without_a_value": [{"methods": ["r²SCAN-L in VASP"], "why": "Our set-up doesn't run it."}, {"methods": ["OFR2 in VASP"], "why": "Our set-up doesn't run it."}]}